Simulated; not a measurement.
{"formula": "MoRu3", "space_group": "P-6m2", "property": "dilute substitutional solute", "of": {"solute": "Si"}, "method": {"name": "r²SCAN supercell, relaxed in a fixed cell and corrected for its strain", "program": "dft", "known_error": "In pure non-magnetic metals, plain r²SCAN missed 22 measured heats of solution by 0.13 eV on average and up to 0.5, 32 changes of volume by 0.6 Å³ and up to 3.8, with transition metals' the worst, and 18 bindings with a vacancy by 0.07 eV and up to 0.2, and all three heats at saturation were 0.3 to 0.7 eV too high; no compound was checked."}, "notes": ["One atom of Si took the place of one of Mo or Ru in a supercell of 48 atoms that repeats every 9.5 Å, and the atoms were relaxed in the fixed cell. Each of three unlike sites was calculated.", "No site between the atoms was calculated. Each relaxation kept its starting symmetry, so a lower form with less would have been missed. Zero-point motion and the entropy of vibrations are left out.", "An element's sites are numbered in the order in which the structure lists them."], "caution": "The crystal's structure or ground state is in some doubt; see the notes after the results.", "structure": {"cell": {"a": 2.729, "c": 8.698}, "sites": [["Mo", "1a", 0, 0, 0], ["Ru", "1b", 0, 0, 0.5], ["Ru", "2h", "1/3", "2/3", 0.2559]], "relaxed_in": "r²SCAN", "starting_structure": "an ordered model of a disordered alloy, made by putting other elements into a structure from the Materials Project or the Crystallography Open Database and relaxing it with the learned potential PET-OMat"}, "values": {"replaces": "Mo", "heat_of_solution_from_its_element_eV": -1.12, "chemical_potential_of_the_replaced_atom_for_that_heat_from_its_element_eV": 0.0, "heat_of_solution_at_saturation_eV": 0.31, "change_of_volume_Å3_per_solute_atom": -3.0}, "ground_state": {"method": "r²SCAN", "program": "dft", "energy_above_hull_meV_per_atom": 108, "magnetic_order": "none"}, "notes_on_the_results": {"notes": ["Its heat of solution on Mo is −1.12 eV, counted from Si (space group Fd-3m), so dissolving it gives off heat. That is for the growth of the host that favours the solute most, with a chemical potential, counted from the element at 0 K, of 0.00 eV for Mo, in equilibrium with solid MoRu₇ from our own calculations. It would be −0.77 eV on Ru1 and −0.69 eV on Ru2, in the growth that favours each. At saturation the heat on Mo is 0.31 eV, with chemical potentials, counted from the elements at 0 K, of −1.42 eV for Si and 0.00 eV for Mo, in equilibrium with solid MoRu₇ from our own calculations and solid Ru₂MoSi from Alexandria. That heat depends on how stable solid MoRu₇ and solid Ru₂MoSi really are, for which only a predicted structure was used. The higher that is, the less dissolves. The host lies 88 meV per atom above its competing phases, which set the chemical potentials. Its own atoms' are on average that much higher, and one element's may be several times that, which would shift the heats.", "Relaxing moves the nearest atoms: 6 Ru by 0.02 Å outwards on average; 6 Mo by 0.04 Å inwards on average. By the cell's stress and the host's bulk modulus, each atom of Si would shrink the crystal by 3.0 Å³, or 21% of a mean atom's volume. No moment was put on the solute.", "The remaining notes are on the crystal's structure and ground state.", "The crystal lies 108 meV per atom above another structure of this formula, one from the Materials Project in space group P6_3/mmc."]}, "run_times": {"this_property": ["Choice of a supercell: 4 s on 16 vCPUs (AMD EPYC).", "r²SCAN single point, 6 runs: from 11 s (4 atoms, 2,592 k-points) to 3.7 min (48 atoms, 6×6×6 k-mesh) on 4 vCPUs, summing to 7.8 min.", "r²SCAN single point, 2 runs (48 atoms, 6×6×6 k-mesh): 4 to 5 s each on one H100 GPU.", "r²SCAN single point (48 atoms, 25 k-points, spin-polarised): 48 s on 16 vCPUs (AMD EPYC).", "r²SCAN relaxation in a fixed cell, 4 runs (48 atoms, 25 k-points, 5 steps): 19 to 67 s each on 16 vCPUs (AMD EPYC), summing to 2.4 min.", "r²SCAN relaxation in a fixed cell (48 atoms, 25 k-points, 4 steps): 91 s on 4 vCPUs (Intel Xeon Platinum 8488C).", "r²SCAN relaxation in a fixed cell (48 atoms, 25 k-points, 4 steps): 3 s on one H100 GPU.", "Together these used 89 vCPU-minutes and 13 s of an H100.", "Its runs, timed or not, include those on the perfect crystal, but not any shared ones behind its elements' energies and its competing phases."]}}